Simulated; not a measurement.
{"formula": "C18H10Cl2N2O2", "space_group": "P-1", "property": "orbital make-up of the electronic states", "method": {"name": "r²SCAN+rVV10, with Löwdin's projections of the states", "program": "our DFT code", "known_error": "In our tests on 61 crystals, our DFT code and VASP agreed within 0.05 eV on a centre and 1 point on a share nine times in ten, but another choice of orbitals often changes a share by 10 to 60% of itself, and typically moves a centre by 0.1 eV, or by 0.3 for an early metal's d and 0.7 for a metal's p."}, "notes": ["Our DFT code projects the states on free atoms' orbitals, made orthogonal by Löwdin's method, and our own script averages over energy, so counts and shares are approximate.", "A shell's centre is the mean energy of the middle 80% of its filled states, over all its element's atoms, and its marks are the means around their 10% and 90% points. Its count includes its share of the bonds, so a formally empty shell has one too.", "Energies are from the valence-band top, and states are counted down to −12 eV. A shell may have gaps between its marks, so its centre is a mean and needn't be a level. Weight in a distant band can pull a mark far out, and the centre too.", "The shares of the highest filled and the lowest empty state are means over any states that are degenerate with them. Those within 0.3 eV can differ, since a flatter band nearby can outweigh that state.", "The rest of the states lies in shells that aren't named, such as most elements' outer s, or in no orbital, as between the atoms."], "caution": "Some of these results are doubtful; see the notes after them.", "values": {"filled_shells": {"C 2p": {"electrons_per_atom": 2.6, "centre_eV": -5.63, "lower_mark_eV": -9.9, "upper_mark_eV": -1.7}, "H 1s": {"electrons_per_atom": 0.6, "centre_eV": -6.73, "lower_mark_eV": -10.2, "upper_mark_eV": -4.2}, "O 2p": {"electrons_per_atom": 4.6, "centre_eV": -4.25, "lower_mark_eV": -7.8, "upper_mark_eV": -1.6}, "N 2p": {"electrons_per_atom": 3.4, "centre_eV": -6.0, "lower_mark_eV": -10.0, "upper_mark_eV": -1.8}, "Cl 3p": {"electrons_per_atom": 5.1, "centre_eV": -4.04, "lower_mark_eV": -7.3, "upper_mark_eV": -2.2}}, "shares_within_0.3_eV_of_the_valence_band_top_percent": {"C 2p": 70, "O 2p": 21, "N 2p": 8, "the rest": 1}, "shares_within_0.3_eV_of_the_conduction_band_bottom_percent": {"C 2p": 82, "O 2p": 13, "N 2p": 2, "the rest": 2}, "shares_of_the_highest_filled_state_percent": {"C 2p": 67, "O 2p": 23, "N 2p": 9, "the rest": 1}, "shares_of_the_lowest_empty_state_percent": {"C 2p": 84, "O 2p": 14, "N 2p": 1, "the rest": 2}}, "structure": {"cell": {"a": 3.686, "b": 6.735, "c": 14.34, "alpha": 99.08, "beta": 96.95, "gamma": 97.33}, "sites": [["C", "2i", 0.0595, 0.4294, 0.2467], ["C", "2i", 0.0732, 0.3924, 0.8849], ["C", "2i", 0.0999, 0.5683, 0.8454], ["C", "2i", 0.1249, 0.7858, 0.1698], ["C", "2i", 0.2099, 0.2601, 0.4576], ["C", "2i", 0.2606, 0.6103, 0.3012], ["C", "2i", 0.2938, 0.7885, 0.2617], ["C", "2i", 0.3903, 0.4617, 0.4547], ["C", "2i", 0.4263, 0.6095, 0.3977], ["H", "2i", 0.0289, 0.2911, 0.2766], ["H", "2i", 0.146, 0.9239, 0.1399], ["H", "2i", 0.2064, 0.3937, 0.9566], ["H", "2i", 0.2351, 0.0963, 0.5723], ["H", "2i", 0.4469, 0.9294, 0.3026], ["O", "2i", 0.012, 0.866, 0.6012], ["N", "2i", 0.3391, 0.2256, 0.5486], ["Cl", "2i", 0.3429, 0.7927, 0.9142]], "relaxed_in": "r²SCAN+rVV10", "starting_structure": "a measured one from the Crystallography Open Database"}, "ground_state": {"method": "r²SCAN+rVV10", "program": "our DFT code", "energy_above_hull_meV_per_atom": 276, "magnetic_order": "none"}, "notes_on_the_results": {"notes": ["What a shell has below the lowest energy that is counted, as in the 2s bands of N, O and F, is left out, so its count can be short. That limit may run through a band here, so the marks and centres of H 1s may depend on it.", "The remaining notes are on the crystal's structure and ground state.", "In our tests on crystals of molecules, so narrow a gap in r²SCAN+rVV10 was typically 25 to 40% narrower than HSE06's, which may itself be too narrow."]}, "run_times": {"this_property": ["Our DFT code, r²SCAN+rVV10 single point with density of states (34 atoms, 84 k-points, 540-point k-mesh for the density of states): 57 s on 16 vCPUs (AMD EPYC)."]}}